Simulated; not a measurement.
{"formula": "CaCo2(P2O7)2", "space_group": "P1", "property": "Bader charges", "method": {"name": "r²SCAN+U (U = 2.3 eV on Co), with Bader's analysis of the density", "program": "our DFT code", "known_error": "In our tests on over 100 crystals, our DFT code's and VASP's mean charges of an element differed by 0.01 e in the median, and by about 0.3 e at most, in perchlorates, where our DFT code's match a calculation with all the electrons."}, "notes": ["Sites are numbered by element in the order of the structure's list, and are given only where an element's atoms differ by 0.05 e or more.", "A Bader charge is not an oxidation state: in a salt it's usually smaller, and in an alloy it also counts how the atoms share the space.", "Our own script averages the atoms' charges, and gives any maximum of the density on a bond between two like atoms of a non-metal or metalloid to those atoms.", "The remaining notes are on the crystal's structure and ground state.", "In our tests on oxides, the gap in r²SCAN with a U missed measured ones by 0.5 eV on average, and was about as often too wide as too narrow.", "r²SCAN+U can choose the wrong magnetic order, or give one to a crystal that really has none."], "structure": {"cell": {"a": 6.343, "b": 6.25, "c": 6.965, "alpha": 65.37, "beta": 86.14, "gamma": 81.7}, "sites": [["Ca", "1a", -0.0024, 0.0051, -0.005], ["Co", "1a", 0.1528, 0.2802, 0.3055], ["Co", "1a", 0.4518, 0.4329, 0.876], ["P", "1a", 0.2063, 0.6966, 0.4379], ["P", "1a", 0.4184, 0.0103, 0.7303], ["P", "1a", 0.6737, 0.1429, 0.3217], ["P", "1a", 0.9377, 0.563, 0.837], ["O", "1a", 0.0106, 0.6703, 0.597], ["O", "1a", 0.1343, 0.3934, 0.9643], ["O", "1a", 0.1513, 0.597, 0.2827], ["O", "1a", 0.2066, 0.1391, 0.6197], ["O", "1a", 0.201, 0.9625, 0.3012], ["O", "1a", 0.3975, 0.7501, 0.8667], ["O", "1a", 0.406, 0.5758, 0.5629], ["O", "1a", 0.4729, 0.3049, 0.2033], ["O", "1a", 0.4756, 0.1245, 0.8719], ["O", "1a", 0.5978, 0.02, 0.5626], ["O", "1a", 0.7491, 0.9543, 0.2473], ["O", "1a", 0.773, 0.4013, 0.8526], ["O", "1a", 0.8493, 0.2846, 0.3255], ["O", "1a", 0.866, 0.7602, 0.8999]], "relaxed_in": "r²SCAN+U (U = 2.3 eV on Co)", "starting_structure": "a calculated one from the Alexandria database"}, "values": {"mean_charges_e": {"Ca": 1.67, "Co": 1.87, "P": 3.89, "O": -1.5}, "charges_of_unlike_sites_e": {"O1": -1.62, "O2": -1.49, "O3": -1.45, "O4": -1.5, "O5": -1.49, "O6": -1.45, "O7": -1.48, "O8": -1.46, "O9": -1.43, "O10": -1.62, "O11": -1.51, "O12": -1.51, "O13": -1.43, "O14": -1.54}, "mean_basin_volumes_Å3": {"Ca": 12.2, "Co": 7.8, "P": 2.7, "O": 14.7}}, "ground_state": {"method": "r²SCAN+U", "program": "our DFT code", "energy_above_hull_meV_per_atom": 49, "magnetic_order": "antiferromagnetic", "kind_of_order_is_decided_in_this_method": false}, "run_times": {"this_property": ["Our DFT code, r²SCAN+U single point with Bader charges (42 atoms, 90 k-points, spin-polarised): 2.7 min on 16 vCPUs (AMD EPYC)."]}}